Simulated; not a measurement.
{"material": "amorphous Zn₆₉In₃₁ oxide", "family": "amorphous oxide semiconductors", "design": {"base": "Zn", "second": "In", "second_percent": 31, "third": null, "third_percent": 0, "fourth": null, "fourth_percent": 0}, "nominal_atomic_percent": {"In": 14.39, "O": 53.6, "Zn": 32.02}, "method": "One cell of this glass, which learned potentials quenched from the melt and DFT then relaxed. One cell's values scatter about the glass's. Springs kept the hot anions from pairing. So fast a quench leaves more disorder than a real glass has, and the composition may really crystallise or unmix. VASP then calculated the cells in r²SCAN+rVV10 at one k-point, without spin. A cell counts as relaxed if no force is over 0.15 eV/Å. A learned potential proposes how the ions follow a strain or a field, and directions in which it slides are pinned. That can leave one cell's modulus a fifth too high. The moduli are Voigt's averages, an upper bound. Neighbours are counted within 1.32 times the cation's usual distance to its three nearest anions, and their means are over the cations. The mean bond length averages each kind of bond's median. The formation energy is from the elements' crystals and molecules, whose runs had their own cutoff and k-meshes, with no correction. The electrons' responses are plain r²SCAN's. ε∞ is from our DFT code, by perturbation theory on a 3×3×3 mesh, with the cells as VASP had relaxed them. The ions' part of κ is VASP's, with Born charges from a finite field at one k-point. The spectrum is VASP's, of independent electrons on a 3×3×3 mesh, with the empty bands raised by HSE06's shift. Tauc's line is fitted where α is 30,000 to 200,000 per cm, and no gap is given where it ends well below the cells' lowest transitions. The index is at 633 nm, from our DFT code's ε∞, with that spectrum's dispersion.", "check_against_measurements": {"summary": "Against measurements on dense films and bulk glasses of oxides and oxynitrides, this method's mean error, and its root-mean-square error in a change, were: density 1% low and 5% (45 cases); Young's modulus 18% low and 21% (29 cases); index 1% high and 3% (34 cases); dielectric constant κ 3% low and 37% (76 cases); Tauc gap 13% low and 23% (31 cases, and 1 with no value). Over amorphous materials of all sorts, they were 1% high and 2% for 50 bond lengths, and 1% high and 13% for 53 coordination numbers. No formation energy or thermal conductivity was compared. Those cases had ε∞ from VASP's finite field at one k-point, so the index and κ with our DFT code's ε∞ haven't been compared with measurements.", "properties": {"density": {"bar": "met", "least_change_taken_as_resolved": "12%"}, "Young's modulus": {"bar": "missed, with an error in a change of 21% (23% among films), against a bar of 11% and 64% for predicting no change", "least_change_taken_as_resolved": "26%"}, "refractive index": {"bar": "missed, with an error in a change of 4.1% among films, against a bar of 3.5% and 19% for predicting no change", "least_change_taken_as_resolved": "7%"}, "dielectric constant κ": {"bar": "missed, with an error in a change of 37% (45% among films), against a bar of 15% and 90% for predicting no change", "least_change_taken_as_resolved": "57%"}, "mean bond length": {"bar": "missed, with an error in a change of 2.7% among films, against a bar of 2% and 22% for predicting no change", "least_change_taken_as_resolved": "4%"}, "mean coordination number": {"bar": "missed, with an error in a change of 13% (15% among films), against a bar of 10% and 69% for predicting no change", "least_change_taken_as_resolved": "17%"}}}, "atoms_in_the_cell": {"In": 14, "O": 52, "Zn": 31}, "density_g_per_cm3": 6.181, "youngs_modulus_gpa": 100.452, "mean_coordination": 4.644, "mean_bond_length_angstrom": 2.051, "formation_energy_ev_per_atom": -1.626, "static_dielectric_constant": 13.002, "refractive_index": 2.24, "bulk_modulus_gpa": 123.619, "shear_modulus_gpa": 36.807, "electronic_dielectric_constant": 4.561, "hse06_gap_between_levels_at_gamma_ev": 1.903, "failures": [], "structure_from_the_learned_potential": {"cubic_cell_side_angstrom": 10.646, "positions_angstrom": {"In": [[5.972, 9.132, 4.337], [4.255, 1.226, 3.385], [8.382, 4.471, 6.076], [10.601, 6.401, 1.979], [5.076, 6.822, 0.65], [5.829, 8.275, 8.197], [6.54, 3.213, 0.631], [1.574, 6.348, 10.082], [8.055, 6.739, 9.985], [7.702, 6.17, 3.02], [1.997, 8.902, 2.43], [7.388, 1.534, 3.652], [7.948, 10.366, 9.208], [2.765, 1.248, 6.472]], "O": [[2.0, 5.072, 8.37], [0.743, 9.79, 3.921], [6.436, 8.514, 0.436], [1.703, 2.352, 7.898], [9.163, 10.014, 0.178], [4.372, 10.422, 5.205], [9.6, 5.336, 3.526], [7.939, 2.711, 2.058], [1.352, 0.006, 9.766], [0.85, 4.259, 5.291], [3.555, 4.755, 3.181], [9.976, 6.178, 9.337], [3.916, 8.151, 1.882], [6.13, 5.394, 1.836], [6.791, 5.17, 4.66], [8.044, 8.297, 8.51], [9.542, 9.456, 5.908], [5.758, 10.547, 2.708], [7.222, 0.146, 5.267], [7.708, 4.528, 10.039], [3.379, 5.699, 0.296], [0.524, 4.939, 0.675], [7.066, 1.63, 9.856], [8.704, 7.067, 1.319], [4.143, 10.53, 10.138], [1.418, 6.977, 3.403], [7.715, 8.226, 3.548], [4.894, 2.719, 1.902], [5.95, 6.495, 9.32], [1.131, 8.052, 8.904], [3.8, 8.016, 7.784], [1.394, 7.208, 6.246], [9.192, 0.949, 8.01], [9.566, 3.797, 7.756], [8.818, 2.523, 5.091], [10.024, 2.403, 10.38], [0.118, 2.227, 2.609], [2.106, 10.007, 6.831], [5.608, 2.513, 4.526], [9.358, 6.374, 6.213], [4.879, 3.357, 9.663], [8.656, 0.065, 2.668], [4.318, 7.652, 4.609], [4.57, 1.837, 7.299], [6.43, 7.868, 6.187], [0.912, 7.981, 0.922], [2.67, 0.273, 2.212], [6.131, 10.326, 8.14], [4.042, 4.971, 6.108], [2.442, 2.747, 0.231], [6.835, 3.753, 7.302], [2.582, 2.036, 4.55]], "Zn": [[2.566, 9.418, 8.729], [0.349, 6.16, 4.937], [8.902, 0.746, 6.151], [0.136, 9.173, 10.217], [5.761, 0.554, 6.431], [3.526, 4.004, 1.267], [5.174, 1.301, 9.206], [2.682, 4.071, 4.741], [9.231, 1.347, 1.252], [10.143, 3.442, 3.939], [5.426, 6.292, 5.53], [1.232, 0.978, 3.458], [9.714, 4.293, 9.802], [7.995, 9.077, 1.58], [9.318, 9.54, 3.984], [2.979, 3.492, 9.119], [6.022, 4.643, 8.812], [0.751, 3.069, 1.028], [0.753, 3.933, 7.22], [10.631, 6.92, 7.692], [5.238, 3.386, 6.27], [3.473, 8.803, 5.964], [3.378, 6.645, 3.24], [5.464, 4.137, 3.346], [8.136, 2.641, 8.522], [2.661, 0.841, 0.301], [0.278, 1.394, 8.934], [8.34, 8.03, 6.498], [0.78, 9.039, 5.81], [5.024, 9.776, 1.054], [2.937, 6.297, 7.169]]}}, "structure_relaxed_by_dft": {"cubic_cell_side_angstrom": 10.626, "positions_angstrom": {"In": [[5.949, 9.114, 4.329], [4.241, 1.231, 3.373], [8.372, 4.457, 6.058], [10.583, 6.396, 1.979], [5.074, 6.821, 0.642], [5.815, 8.267, 8.185], [6.538, 3.213, 0.633], [1.572, 6.337, 10.058], [8.044, 6.736, 9.972], [7.685, 6.16, 3.016], [2.01, 8.876, 2.44], [7.374, 1.525, 3.639], [7.923, 10.348, 9.195], [2.762, 1.234, 6.448]], "O": [[1.992, 5.053, 8.36], [0.746, 9.751, 3.921], [6.435, 8.512, 0.412], [1.7, 2.334, 7.866], [9.139, 10.006, 0.182], [4.345, 10.409, 5.195], [9.577, 5.329, 3.522], [7.938, 2.722, 2.062], [1.334, 0.012, 9.768], [0.833, 4.244, 5.271], [3.548, 4.722, 3.162], [9.958, 6.18, 9.331], [3.932, 8.143, 1.887], [6.118, 5.386, 1.827], [6.78, 5.15, 4.65], [8.036, 8.287, 8.495], [9.522, 9.444, 5.909], [5.756, 10.536, 2.703], [7.198, 0.133, 5.251], [7.699, 4.525, 10.023], [3.373, 5.716, 0.302], [0.539, 4.932, 0.687], [7.047, 1.617, 9.862], [8.688, 7.065, 1.324], [4.118, 10.489, 10.098], [1.428, 6.954, 3.397], [7.697, 8.21, 3.545], [4.895, 2.699, 1.891], [5.94, 6.489, 9.301], [1.13, 8.044, 8.887], [3.796, 7.986, 7.778], [1.404, 7.195, 6.23], [9.16, 0.945, 7.996], [9.544, 3.799, 7.739], [8.799, 2.515, 5.076], [9.997, 2.405, 10.348], [0.116, 2.206, 2.587], [2.1, 9.985, 6.837], [5.598, 2.492, 4.518], [9.335, 6.365, 6.2], [4.869, 3.365, 9.662], [8.649, 0.067, 2.671], [4.312, 7.64, 4.594], [4.547, 1.849, 7.296], [6.411, 7.854, 6.178], [0.92, 7.971, 0.926], [2.673, 0.266, 2.218], [6.109, 10.314, 8.125], [4.028, 4.956, 6.095], [2.443, 2.738, 0.215], [6.825, 3.747, 7.286], [2.573, 2.032, 4.534]], "Zn": [[2.569, 9.408, 8.736], [0.349, 6.152, 4.927], [8.878, 0.751, 6.135], [0.124, 9.154, 10.203], [5.747, 0.566, 6.42], [3.541, 3.995, 1.226], [5.155, 1.305, 9.189], [2.665, 4.063, 4.725], [9.217, 1.336, 1.235], [10.122, 3.433, 3.904], [5.417, 6.272, 5.528], [1.214, 0.963, 3.46], [9.711, 4.296, 9.786], [7.977, 9.076, 1.587], [9.307, 9.503, 3.979], [2.98, 3.457, 9.071], [6.011, 4.645, 8.785], [0.756, 3.059, 1.016], [0.752, 3.921, 7.203], [10.609, 6.915, 7.676], [5.231, 3.377, 6.25], [3.453, 8.772, 5.96], [3.388, 6.61, 3.232], [5.457, 4.121, 3.336], [8.12, 2.646, 8.525], [2.646, 0.836, 0.312], [0.27, 1.385, 8.907], [8.319, 8.018, 6.482], [0.771, 9.022, 5.825], [5.014, 9.773, 1.047], [2.935, 6.276, 7.162]]}}, "run_times": ["r²SCAN response to a field in our DFT code, 4 runs (97 to 99 atoms): 28 to 33 s each on one H100."]}